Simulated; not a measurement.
{"formula": "Ca3P2", "space_group": "C2/m", "property": "dielectric response", "method": {"name": "r²SCAN perturbation theory for the field, and r²SCAN+rVV10 finite displacements for the vibrations, at 0 K", "program": "dft", "known_error": "In our tests against measurements, in r²SCAN, electronic permittivities of main-group and closed-shell compounds were typically 4% too high (65 crystals), and static ones under 20 were 4% off (85, mostly measured at room temperature)."}, "notes": ["The indices and the reflectance, at normal incidence, hold well below the gap and above the vibrations, and the polarisability is by Clausius and Mossotti's relation. A single permittivity is a mean over directions, and the single index and the reflectance follow from the mean electronic permittivity. The principal indices are listed lowest first, and the birefringence is their spread.", "Tensors have x along a and y in the plane of a and b, and a Born tensor is that of the atom at its site's listed position, with a row for each direction of the field. An element's sites are numbered in the structure's order.", "The listed frequencies are harmonic, at Γ and transverse, with each degenerate set given once. Stability away from Γ wasn't calculated.", "The remaining notes are on the crystal's structure and ground state.", "The gap in r²SCAN+rVV10 is typically 20 to 30% too narrow, by our tests."], "values": {"static_permittivity": 15.6, "electronic_permittivity": 6.33, "ionic_permittivity": 9.31, "refractive_index": 2.52, "principal_refractive_indices": [2.482, 2.508, 2.557], "birefringence": 0.075, "reflectance_below_the_gap": 0.186, "electronic_polarisability_Å3_per_formula_unit": 20.5, "static_permittivity_tensor": [[20.4, 0, -3.6], [0, 11.9, 0], [-3.6, 0, 14.6]], "electronic_permittivity_tensor": [[6.47, 0, -0.11], [0, 6.16, 0], [-0.11, 0, 6.36]], "born_charges_e": [{"site": "Ca1", "mean": 2.2, "tensor": [[1.97, 0, 0.13], [0, 2.33, 0], [0.24, 0, 2.31]]}, {"site": "Ca2", "mean": 1.94, "tensor": [[2.01, 0, -0.33], [0, 1.86, 0], [-0.18, 0, 1.95]]}, {"site": "Ca3", "mean": 1.98, "tensor": [[2.26, 0, 0.02], [0, 1.71, 0], [0.02, 0, 1.98]]}, {"site": "Ca4", "mean": 1.9, "tensor": [[2.1, 0, -0.03], [0, 1.8, 0], [-0.11, 0, 1.8]]}, {"site": "Ca5", "mean": 2.09, "tensor": [[1.72, 0, 0.28], [0, 2.47, 0], [0.24, 0, 2.09]]}, {"site": "P1", "mean": -2.99, "tensor": [[-3.13, 0, 0.09], [0, -2.93, 0], [-0.09, 0, -2.93]]}, {"site": "P2", "mean": -3.02, "tensor": [[-2.92, 0, 0.07], [0, -3.08, 0], [0.16, 0, -3.07]]}, {"site": "P3", "mean": -2.99, "tensor": [[-3.02, 0, -0.16], [0, -2.99, 0], [-0.17, 0, -2.97]]}], "infrared_active_frequencies_cm-1": [57, 88, 93, 125, 137, 145, 149, 166, 168, 175, 206, 216, 224, 237, 248, 252, 260, 261, 278, 300, 332], "permittivity_that_each_adds": [3.06, 0.12, 0.2, 0.0, 0.49, 0.13, 0.27, 0.38, 0.26, 0.07, 0.33, 0.56, 0.38, 0.11, 0.13, 0.91, 0.9, 0.31, 0.37, 0.14, 0.19], "other_optical_frequencies_cm-1": [86, 94, 113, 122, 129, 139, 140, 165, 169, 180, 202, 220, 228, 242, 246, 253, 263, 270, 275, 295, 342], "highest_polar_longitudinal_frequency_cm-1": 366}, "structure": {"cell": {"a": 16.991, "b": 4.459, "c": 10.763, "beta": 98.31}, "sites": [["Ca", "2a", 0, 0, 0], ["Ca", "4i", 0.0278, 0, 0.6596], ["Ca", "4i", 0.2945, 0, 0.3728], ["Ca", "4i", 0.3265, 0, 0.0271], ["Ca", "4i", 0.3705, 0, 0.712], ["P", "4i", 0.1395, 0, 0.4831], ["P", "4i", 0.182, 0, 0.1369], ["P", "4i", 0.4666, 0, 0.186]], "relaxed_in": "r²SCAN+rVV10", "starting_structure": "a calculated one from the Open Quantum Materials Database"}, "ground_state": {"method": "r²SCAN+rVV10", "program": "dft", "energy_above_hull_meV_per_atom": 0, "magnetic_order": "none"}, "notes_on_the_results": {"notes": ["Of the 9.31 that the ions add to the mean permittivity, 3.06 comes from the vibration at 57 cm⁻¹ (kinetic energy 70% Ca and 30% P), 0.91 from that at 252 cm⁻¹ (60% P and 40% Ca) and 0.90 from that at 260 cm⁻¹ (67% P and 33% Ca). The polar vibrations' mean frequency, weighted by what each adds and taken over inverse squares, is 91 cm⁻¹.", "The lowest optical vibration's kinetic energy is 70% Ca and 30% P, and the highest one's 66% P and 34% Ca.", "The structure's symmetry forbids piezoelectricity."]}, "run_times": {"this_property": ["r²SCAN+rVV10 finite-difference Γ-point phonons with their ground state (15 atoms, 48 k-points): 2.1 min on 16 vCPUs (AMD EPYC).", "r²SCAN DFPT permittivity and Born charges with their ground state (15 atoms, 48 k-points, further k-points of its own for the field's response): 29 s on 16 vCPUs (AMD EPYC).", "Together these used 42 vCPU-minutes."]}}